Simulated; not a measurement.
{"formula": "La3Au3Si2", "space_group": "Cmcm", "property": "plasma frequency and Fermi velocity", "method": {"name": "r²SCAN", "program": "The DFT code and BoltzTraP2 26.3.1", "known_error": "In our tests on 28 metals, its plasma frequencies missed the measured ones by 13% in the median and were mostly too high, most of all in the magnets Fe and FeSn, at 1.7 and 2.6 times the measured."}, "notes": ["BoltzTraP2 interpolated the bands from 652 irreducible k-points. The sums over the Fermi surface are at 300 K, without spin–orbit coupling. The plasma frequency is Drude's, unscreened. All electrons are taken to have one mean free path λ, which isn't calculated. Correlations that make electrons heavier are left out."], "structure": {"cell": {"a": 4.361, "b": 11.337, "c": 16.025}, "sites": [["La", "4c", 0, 0.0876, 0.25], ["La", "8f", 0, 0.3754, 0.0898], ["Au", "4c", 0, 0.8065, 0.25], ["Au", "8f", 0, 0.0923, 0.0575], ["Si", "8f", 0, 0.3299, 0.6145]], "relaxed_in": "r²SCAN", "starting_structure": "a calculated one from the Alexandria database"}, "values": {"plasma_frequency_eV": 2.11, "rms_fermi_velocity_1e5_m_per_s": 2.98, "resistivity_times_mean_free_path_1e-16_ohm_m2": 34.8, "lowest_plasma_frequency_eV": 1.65, "highest_plasma_frequency_eV": 2.55, "resistivity_times_mean_free_path_along_best_axis_1e-16_ohm_m2": 25.1, "resistivity_times_mean_free_path_along_worst_axis_1e-16_ohm_m2": 54.4}, "ground_state": {"method": "r²SCAN", "program": "dft", "energy_above_hull_meV_per_atom": 71, "magnetic_order": "none"}, "notes_on_the_results": {"notes": ["The plasma frequency is 2.55 eV along a, 2.05 along c and 1.65 along b, with a root mean square of 2.11. On their own k-mesh, these sums have 0.48 states per eV and atom at the Fermi level.", "The resistivity times λ is 25.1 × 10⁻¹⁶ Ω m² along a, 35.8 along c and 54.4 along b, with a harmonic mean of 34.8."]}, "run_times": {"this_property": ["r²SCAN single point with band energies, 7 runs (16 atoms, 120 k-points): from 23 s (bands at 50 k-points) to 2.1 min (bands at 320 k-points) on 16 vCPUs (Intel Xeon), summing to 8.6 min.", "BoltzTraP2, band interpolation and Boltzmann transport, 4 runs (16 atoms, 8 bands): from 2 s (50 irreducible k-points) to 7 s (652 irreducible k-points) on 4 vCPUs, summing to 13 s.", "Together these used 2.3 vCPU-hours."]}}